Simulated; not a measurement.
{"formula": "Sr2Sb2O2S3", "space_group": "C2/m", "property": "quasiparticle band gap", "method": {"name": "G₀W₀ from r²SCAN, without phonons or spin–orbit coupling, but for the values that name the coupling", "program": "dft", "known_error": "In our tests on 25 oxides such as SnO₂, CaO and LaAlO₃, G₀W₀ from r²SCAN missed 12 measured band gaps by 0.4 eV on average, either way, and lay 0.3 above 13 edges of absorption."}, "notes": ["For the gap with spin–orbit coupling, each band edge is moved as the coupling moves it in r²SCAN.", "The DFT code gives the quasiparticle levels, and our own scripts extrapolate them in plane waves and k-points and interpolate them onto a denser mesh of k-points.", "Coordinates of k are in the reciprocal axes of the conventional cell."], "values": {"band_gap_eV": 1.93, "gap_type": "indirect", "valence_top_at": "zone-boundary point k = (1, 0, 0)", "conduction_bottom_at": "Γ", "least_direct_gap_eV": 2.04, "least_direct_gap_at": "zone-boundary point k = (1, 0, 0)", "numerical_error_eV": 0.06, "quasiparticle_weight_at_valence_top": 0.77, "quasiparticle_weight_at_conduction_bottom": 0.79, "gap_between_the_same_states_in_r²SCAN_eV": 1.34, "gap_between_the_same_states_with_bare_exchange_eV": 5.9, "band_gap_with_spin_orbit_eV": 1.88, "least_direct_gap_with_spin_orbit_eV": 1.99}, "measured": ["Measured on Sr2Sb2S3O2 (P21/c): band gap 2.44 eV (powder, diffuse reflectance)."], "structure": {"cell": {"a": 13.006, "b": 3.904, "c": 9.479, "beta": 124.6}, "sites": [["Sr", "4i", 0.0933, 0, 0.3881], ["Sb", "4i", 0.3079, 0, 0.8576], ["O", "4i", 0.3151, 0, 0.6581], ["S", "2a", 0, 0, 0], ["S", "4i", 0.3661, 0, 0.2988]], "relaxed_in": "r²SCAN", "starting_structure": "a calculated one, made by putting other elements into a structure from the Materials Project or the Crystallography Open Database and relaxing it with the learned potential PET-OMat"}, "ground_state": {"method": "r²SCAN", "program": "dft", "energy_above_hull_meV_per_atom": 5, "band_gap_eV": 1.34, "band_gap_with_spin_orbit_eV": 1.29, "magnetic_order": "none"}, "notes_on_the_results": {"notes": ["On 81 k-points, with the screening and the empty bands cut off at 100 eV, G₀W₀'s gap is an unconverged 1.82 eV. Extrapolating the mesh, from 48 and 81 points, changes that by −0.02 eV. Extrapolating the basis, by runs with harder PAW files and cutoffs of up to 260 eV on a coarser mesh, and by a remainder that is fitted to higher cutoffs in small cells, changes it by +0.13 eV. An edge lies between the mesh's points, where the correction is interpolated. The numerical error is about ±0.06 eV, mostly from the basis."]}, "run_times": {"this_property": ["G₀W₀@r²SCAN quasiparticle energies with their ground state, 3 runs (9 atoms): from 16 s (4 k-points, 1,932 bands, 260 eV screening cutoff) to 41 s (81 k-points, 490 bands, 100 eV screening cutoff) on 16 vCPUs, summing to 81 s.", "G₀W₀@r²SCAN quasiparticle energies with their ground state, 3 runs (9 atoms, 4 k-points): from 14 s (490 bands, 100 eV screening cutoff) to 48 s (999 bands, 165 eV screening cutoff) on 4 vCPUs (Intel Xeon), summing to 86 s.", "r²SCAN single point with band energies (9 atoms, 48 k-points, bands at 36 k-points): 15 s on 4 vCPUs (Intel Xeon).", "r²SCAN+SOC single point with band energies (9 atoms, 48 k-points, with a search for the band edges over many further k-points): 8 s on 16 vCPUs (AMD EPYC).", "Together these used 30 vCPU-minutes."]}}